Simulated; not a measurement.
{"formula": "PbOs(PO4)2", "space_group": "C2/m", "property": "Mössbauer parameters", "of": {"nucleus": "189Os"}, "method": {"name": "r²SCAN", "program": "dft", "known_error": "These runs use the DFT code's usual PAW data, as the ground state did."}, "notes": ["The parameters are for atoms at rest. Velocities are for the γ ray of 36.2 keV. The coupling is eQVzz, for the ground level's tabulated quadrupole moment Q of +860 mb (Stone, IAEA, INDC(NDS)-0833, 2021).", "The hyperfine field rests on the calculated magnetic order, leaves out its orbital and dipolar parts, which can be as large, and isn't given as a value. It has hardly been tested at this nucleus, and may be several times off.", "The isomer shift is against a source of ¹⁸⁹Ir, from the density at the nucleus by a straight line that is fitted to the measured shifts of 5 sites. So few sites, none of them in an alloy, make the known error itself unsure, and three of them are complex ions, which we calculated in salts of our own choice. We haven't compared this nucleus's calculated couplings with measured ones.", "Spin–orbit coupling is left out, which can move the gradients at and beside Pb and Os. In our tests it moved some heavy elements' by next to nothing, and Bi's in Bi₂Se₃ by over half.", "The gradients are those of the magnetic state, whose order, uneven filling of the orbitals or slight distortion can give a site a gradient or an asymmetry that the structure's symmetry forbids.", "The gradient at Os depends on how its open d shell is filled, which spin–orbit coupling, left out here, can change. In our tests on four salts of Fe with nearly degenerate d orbitals, the splittings were mostly 1.6 to 3 times too large.", "The remaining notes are on the crystal's structure and ground state.", "The magnetic orders were compared without spin–orbit coupling, which is strong on Os, and can change which is lowest.", "r²SCAN can choose the wrong magnetic order, or give one to a crystal that really has none."], "caution": "The crystal's structure or ground state is in some doubt; see the notes after the results.", "structure": {"cell": {"a": 8.039, "b": 5.218, "c": 7.553, "beta": 93.85}, "sites": [["Pb", "2a", 0, 0, 0], ["Os", "2c", 0, 0, 0.5], ["P", "4i", 0.3677, 0, 0.7128], ["O", "4i", 0.2408, 0, 0.5511], ["O", "4i", 0.3022, 0, 0.895], ["O", "8j", 0.0217, 0.2561, 0.303]], "relaxed_in": "r²SCAN", "starting_structure": "a calculated one from the Alexandria database"}, "values": {"sites": {"Os": {"isomer_shift_mm_per_s": 1.31, "quadrupole_coupling_mm_per_s": -24.92, "Vzz_1e21_V_per_m2": -35.0, "asymmetry": 0.63, "Vzz_axis": "at 58° to its shortest bond (to O)", "contact_hyperfine_field_T": null}}}, "ground_state": {"method": "r²SCAN", "program": "dft", "energy_above_hull_meV_per_atom": 17, "magnetic_order": "antiferromagnetic"}, "notes_on_the_results": {"notes": ["At Os the calculation gives a contact hyperfine field of size 80.7 T.", "By Löwdin's projections in the DFT code, Os's d orbitals hold 5.91 electrons, and dxy + dx²−y² − (dxz + dyz)/2 − dz² is −0.46, with z along the axis of Vzz. These counts move charge from anions to cations, so they compare only between sites with like neighbours, and to about 0.03 electron. A positive imbalance makes Vzz more positive, but uneven p orbitals, which aren't counted, often outweigh it.", "The remaining notes are on the crystal's structure and ground state.", "Without a U, the gap in r²SCAN of a compound with moments on an open d shell can be several times too narrow."]}, "run_times": {"this_property": ["r²SCAN single point with electric field gradients (24 atoms, 128 k-points, spin-polarised): 58 s on 16 vCPUs (Intel Xeon).", "r²SCAN single point (24 atoms, 128 k-points, spin-polarised): 2.3 min on 16 vCPUs (Intel Xeon).", "Together these used 52 vCPU-minutes."]}}